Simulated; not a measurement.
{"material": "amorphous SiO₂/largely crystalline HfO₂ with an oxide layer of 75% Ce and 25% Nb", "family": "dipole layers between amorphous silica and largely crystalline hafnia", "design": {"dopant": "Nb", "codopant": "Ce", "share": 75}, "added_cations_1e14_per_cm2": {"Ce": 5.44, "Nb": 1.81}, "method": "Learned potentials made this structure. NEP89 quenched the two films, and PET-MAD relaxed them, and then, with every mass set to 25 u, melted the middle of the stack at 5000 K, held it at 3200 K for 4.5 ps, cooled it to 1400 K in 9 ps and then to 100 K, and relaxed it. r²SCAN at 500 eV (PAW, Γ point, dipole correction) then relaxed it for up to 12 steps, towards 0.12 eV/Å. Atoms tagged 0 stayed where the potentials put them, and those tagged 2 moved as one body. The undoped stacks' and crystalline oxides' values were calculated beforehand in the DFT code, with the same PAW files. A threshold shift is the vacuum step of a blank, which is the same stack with a layer of HfO₂, less this stack's.", "check_against_measurements": "This method missed its check: for six elements, differences between mean shifts were 0.32 V off, where 0.25 was allowed and predicting no change gives 0.44. That supports a large change's direction, and not its size. The other quantities are unchecked. No measured shift was compared for Ce. No measured shift was compared for Nb.", "limits": "There is no silicon channel, gate metal or fixed charge, and the layer was put at the interface by hand. The potentials have no explicit long-range electrostatics. PET-MAD's energies favour large dipoles more than r²SCAN's do, so it probably exaggerates differences between layers. The slab's free faces can set its gap. The melt's height is fixed by an assumed volume for each oxide, which the added thickness mostly repeats.", "note": "This is one small glass. Its step scatters from glass to glass by 0.6 to 1.2 V, depending on the layer, so only the mean of many is a prediction. A state's shares are as the DFT code divides it among the atoms, and another division would give other shares.", "zero_of_the_shifts": "The blank only adds HfO₂ to HfO₂, which should shift nothing, yet its vacuum step lies 0.26 ± 0.05 V from that of the stack with no layer, for an unknown cause. So the zero of these shifts is unsure by about that much, and those from the blank were mostly more negative than the measured ones.", "threshold_shift_of_all_cells_V": {"mean": -0.548, "standard_error": 0.058, "cells": 121, "mean_from_the_stack_with_no_layer": -0.285}, "left_out_of_the_mean_because": "the gap was under 0.2 eV", "r2SCAN": {"vacuum_step_hafnia_less_silica_eV": 0.064, "slab_gap_eV": 0.048, "highest_filled_state_shares": {"Si": 0.0, "O": 0.93, "Hf": 0.06, "Nb": 0.0, "Ce": 0.01}, "lowest_empty_state_shares": {"Si": 0.0, "O": 0.05, "Hf": 0.0, "Nb": 0.0, "Ce": 0.95}, "threshold_shift_V": -1.847, "largest_force_left_eV_per_angstrom": 0.049, "dopants": {"Ce": {"effective_coordination_number": 5.0, "oxygen_bond_angstrom": 2.229, "share_of_its_oxygens_on_Si": 0.59, "share_of_its_oxygens_on_Hf": 0.26}, "Nb": {"effective_coordination_number": 4.36, "oxygen_bond_angstrom": 1.903, "share_of_its_oxygens_on_Si": 0.11, "share_of_its_oxygens_on_Hf": 0.56}}, "Si_O_Si_bridges": 37, "oxygens_on_one_Si": 23, "O_O_bonds": 0}, "structure_from_the_learned_potentials": {"cell_angstrom": [10.5, 10.5, 30.0], "elements": "Si Si Si O O Si O Si O O O O O Si O Si O Si O O O Si O O Si O O O O O Si Si Si O Si Si O Si O O O O Si O Si O O O O O Si Si O O O Si Si O O O Si O O Si O O O O O O O O O O Hf O Hf Hf Hf O O Hf O O O O O O Hf Hf O Hf Hf O O Hf Hf O O Hf Hf Hf O O O Hf O Hf O Hf Hf O O O O O Hf O O Hf O O O O O O O O O O Hf O O O O O Hf O O Hf O O O Hf Nb O O O O O O O O Ce Ce O Ce O O O Ce Ce Ce O Nb O O O O", "tags": "0111111110000101010111011111001000110011111001111100000000010000100101112111222211211221122121221212212121112212111211221111212112112221212222211111111111111111111111111", "positions_angstrom": [[6.223, 4.49, 6.701], [7.505, 3.505, 9.347], [9.383, 10.241, 14.916], [7.912, 9.9, 14.182], [5.576, 1.289, 18.539], [1.695, 4.608, 10.935], [0.896, 5.033, 9.52], [1.508, 5.872, 16.396], [0.852, 5.455, 12.021], [4.187, 0.811, 6.05], [7.568, 8.087, 6.152], [6.368, 3.982, 8.228], [7.666, 4.291, 5.953], [3.647, 6.588, 11.099], [9.73, 7.758, 7.633], [3.498, 0.26, 11.869], [4.166, 2.169, 8.244], [8.641, 5.548, 13.977], [9.373, 4.705, 7.887], [0.341, 8.135, 11.283], [4.538, 10.421, 13.037], [4.247, 6.182, 17.047], [4.89, 8.663, 6.505], [1.138, 6.404, 17.889], [7.116, 6.312, 16.326], [7.503, 5.609, 9.791], [7.692, 7.754, 11.001], [7.582, 0.408, 10.914], [3.679, 10.112, 8.344], [10.27, 10.38, 7.36], [7.599, 0.471, 9.274], [9.988, 9.17, 8.374], [6.169, 7.696, 6.961], [6.127, 0.39, 8.525], [6.639, 6.992, 9.968], [0.977, 1.976, 12.121], [9.416, 6.224, 5.603], [9.2, 7.764, 6.098], [2.379, 1.262, 12.476], [10.153, 1.104, 11.746], [3.169, 7.088, 12.563], [2.67, 7.342, 10.007], [1.666, 8.555, 10.363], [8.571, 9.499, 9.051], [10.389, 3.931, 8.9], [5.197, 6.8, 10.693], [8.072, 1.955, 8.762], [9.193, 3.716, 10.038], [3.253, 5.001, 10.92], [8.284, 4.762, 12.557], [9.216, 4.729, 6.257], [3.746, 9.859, 6.723], [6.428, 7.874, 8.584], [5.076, 3.48, 6.095], [2.205, 9.547, 6.183], [0.645, 10.102, 6.027], [0.906, 2.618, 6.358], [0.977, 9.071, 8.994], [0.717, 1.18, 5.555], [6.783, 3.118, 10.726], [3.995, 2.358, 6.624], [5.842, 6.102, 6.662], [2.51, 2.918, 6.232], [4.596, 0.791, 9.006], [4.309, 0.866, 10.578], [0.59, 2.769, 7.978], [10.373, 3.712, 5.681], [2.527, 9.572, 11.271], [10.183, 8.895, 5.332], [7.474, 4.991, 17.162], [7.308, 6.052, 14.718], [0.529, 6.908, 15.571], [9.719, 4.723, 22.846], [1.558, 1.472, 15.693], [6.249, 2.052, 20.511], [4.365, 5.985, 21.073], [0.97, 0.588, 23.139], [6.219, 8.496, 24.236], [2.715, 3.25, 24.238], [6.219, 9.97, 22.846], [9.928, 1.186, 18.846], [9.569, 2.226, 20.481], [6.218, 1.998, 22.653], [9.85, 9.538, 16.273], [3.751, 6.676, 18.556], [4.467, 1.953, 24.611], [0.968, 1.958, 24.611], [4.485, 8.518, 20.88], [6.297, 7.693, 20.522], [9.718, 3.252, 24.238], [2.72, 9.973, 22.852], [0.718, 4.908, 19.343], [6.215, 3.248, 24.238], [1.243, 4.306, 16.313], [0.969, 7.206, 24.612], [9.722, 8.5, 24.24], [0.947, 0.002, 19.105], [2.719, 2.0, 22.653], [6.235, 6.116, 19.276], [4.468, 0.586, 23.138], [4.466, 5.834, 23.131], [9.492, 7.583, 20.583], [6.222, 7.246, 22.649], [4.498, 3.282, 20.793], [7.964, 1.953, 24.609], [9.956, 7.794, 17.299], [2.211, 9.062, 19.949], [2.888, 7.353, 20.525], [7.969, 7.203, 24.605], [0.968, 5.839, 23.135], [7.891, 4.88, 19.202], [0.964, 4.4, 24.664], [9.657, 3.793, 18.906], [7.965, 8.703, 20.789], [4.546, 4.566, 17.282], [4.467, 4.394, 24.659], [0.168, 2.919, 15.241], [9.433, 4.488, 14.868], [9.724, 2.002, 22.654], [2.719, 8.498, 24.238], [2.276, 9.327, 14.581], [6.002, 8.963, 18.935], [0.919, 0.84, 21.003], [8.072, 6.099, 21.019], [7.967, 4.396, 24.66], [9.392, 6.376, 18.921], [9.721, 9.973, 22.851], [4.61, 9.896, 16.038], [8.125, 7.502, 16.738], [6.218, 4.72, 22.846], [4.616, 4.807, 19.465], [5.573, 6.854, 16.464], [4.47, 7.201, 24.605], [2.717, 7.25, 22.651], [9.729, 7.252, 22.652], [2.621, 4.207, 19.283], [7.967, 5.835, 23.133], [0.807, 3.434, 20.82], [2.715, 4.722, 22.849], [7.968, 0.584, 23.138], [4.471, 9.643, 24.663], [7.967, 9.645, 24.664], [0.971, 9.648, 24.668], [2.611, 2.457, 20.596], [5.468, 2.659, 17.166], [4.578, 0.761, 20.985], [0.978, 6.333, 20.838], [9.416, 6.849, 13.266], [10.298, 9.557, 13.682], [0.583, 2.947, 13.344], [3.021, 6.323, 15.984], [1.382, 3.016, 10.898], [9.394, 1.361, 14.959], [8.849, 9.424, 12.052], [9.368, 6.047, 11.111], [10.224, 8.797, 19.034], [1.344, 7.715, 13.563], [2.632, 1.262, 19.022], [2.12, 9.772, 17.432], [6.801, 2.127, 16.133], [8.103, 2.471, 12.255], [5.856, 0.452, 14.715], [4.318, 9.991, 19.113], [6.192, 3.547, 18.928], [2.74, 0.059, 15.903], [7.87, 3.418, 20.673], [4.192, 1.809, 16.089], [6.578, 2.013, 13.402], [7.918, 0.949, 21.002]]}, "structure_after_r2SCAN": {"cell_angstrom": [10.5, 10.5, 30.0], "elements": "Si Si Si O O Si O Si O O O O O Si O Si O Si O O O Si O O Si O O O O O Si Si Si O Si Si O Si O O O O Si O Si O O O O O Si Si O O O Si Si O O O Si O O Si O O O O O O O O O O Hf O Hf Hf Hf O O Hf O O O O O O Hf Hf O Hf Hf O O Hf Hf O O Hf Hf Hf O O O Hf O Hf O Hf Hf O O O O O Hf O O Hf O O O O O O O O O O Hf O O O O O Hf O O Hf O O O Hf Nb O O O O O O O O Ce Ce O Ce O O O Ce Ce Ce O Nb O O O O", "tags": "0111111110000101010111011111001000110011111001111100000000010000100101112111222211211221122121221212212121112212111211221111212112112221212222211111111111111111111111111", "positions_angstrom": [[6.223, 4.49, 6.701], [7.494, 3.583, 9.37], [9.354, 9.967, 14.856], [7.923, 9.719, 13.998], [5.483, 1.076, 18.59], [1.689, 4.539, 10.889], [0.867, 5.068, 9.523], [1.374, 5.542, 16.318], [0.874, 5.297, 12.058], [4.187, 0.811, 6.05], [7.568, 8.087, 6.152], [6.368, 3.982, 8.228], [7.666, 4.291, 5.953], [3.656, 6.513, 11.044], [9.73, 7.758, 7.633], [3.452, 0.238, 11.843], [4.166, 2.169, 8.244], [8.534, 5.381, 13.961], [9.373, 4.705, 7.887], [0.358, 7.998, 11.245], [4.4, 10.436, 13.087], [4.088, 5.913, 17.071], [4.89, 8.663, 6.505], [0.916, 5.959, 17.814], [6.973, 6.038, 16.375], [7.499, 5.534, 9.752], [7.743, 7.672, 10.943], [7.542, 0.378, 10.908], [3.679, 10.112, 8.344], [10.27, 10.38, 7.36], [7.592, 0.491, 9.271], [9.988, 9.17, 8.374], [6.169, 7.696, 6.961], [6.127, 0.39, 8.525], [6.651, 6.938, 9.931], [0.87, 1.814, 11.857], [9.416, 6.224, 5.603], [9.2, 7.764, 6.098], [2.305, 1.276, 12.325], [10.223, 0.783, 11.352], [3.168, 6.985, 12.506], [2.696, 7.303, 9.959], [1.672, 8.496, 10.344], [8.571, 9.499, 9.051], [10.389, 3.931, 8.9], [5.217, 6.726, 10.661], [8.066, 1.983, 8.802], [9.192, 3.727, 10.046], [3.247, 4.925, 10.835], [8.124, 4.733, 12.484], [9.216, 4.729, 6.257], [3.746, 9.859, 6.723], [6.428, 7.874, 8.584], [5.076, 3.48, 6.095], [2.205, 9.547, 6.183], [0.645, 10.102, 6.027], [0.906, 2.618, 6.358], [0.977, 9.071, 8.994], [0.717, 1.18, 5.555], [6.754, 3.125, 10.726], [3.995, 2.358, 6.624], [5.842, 6.102, 6.662], [2.51, 2.918, 6.232], [4.596, 0.791, 9.006], [4.321, 0.828, 10.582], [0.59, 2.769, 7.978], [10.373, 3.712, 5.681], [2.525, 9.518, 11.249], [10.183, 8.895, 5.332], [7.294, 4.687, 17.179], [7.234, 5.867, 14.752], [0.416, 6.608, 15.513], [9.531, 4.524, 22.904], [1.589, 1.282, 15.189], [6.074, 1.865, 20.592], [4.197, 5.807, 21.103], [0.782, 0.389, 23.196], [6.03, 8.297, 24.293], [2.526, 3.05, 24.296], [6.03, 9.771, 22.904], [9.746, 0.945, 18.878], [9.395, 1.985, 20.528], [6.03, 1.798, 22.711], [9.742, 9.139, 16.152], [3.56, 6.425, 18.548], [4.278, 1.754, 24.669], [0.78, 1.759, 24.669], [4.316, 8.343, 20.948], [6.118, 7.465, 20.565], [9.53, 3.052, 24.296], [2.532, 9.774, 22.91], [0.546, 4.671, 19.473], [6.027, 3.049, 24.295], [1.177, 3.99, 16.04], [0.78, 7.007, 24.669], [9.533, 8.302, 24.298], [0.789, -0.194, 19.14], [2.531, 1.801, 22.71], [6.066, 5.885, 19.303], [4.28, 0.387, 23.195], [4.278, 5.635, 23.189], [9.316, 7.374, 20.632], [6.033, 7.047, 22.707], [4.335, 3.11, 20.872], [7.776, 1.754, 24.667], [9.83, 7.467, 17.343], [2.089, 8.809, 19.814], [2.73, 7.176, 20.621], [7.781, 7.004, 24.662], [0.78, 5.64, 23.193], [7.729, 4.655, 19.26], [0.776, 4.201, 24.722], [9.494, 3.56, 18.987], [7.792, 8.491, 20.796], [4.376, 4.297, 17.324], [4.279, 4.195, 24.717], [0.08, 2.64, 15.029], [9.266, 4.173, 14.708], [9.536, 1.803, 22.712], [2.531, 8.299, 24.296], [2.25, 9.013, 14.585], [5.798, 8.681, 18.948], [0.718, 0.578, 21.039], [7.892, 5.905, 21.056], [7.778, 4.196, 24.718], [9.25, 6.137, 18.982], [9.533, 9.774, 22.909], [4.557, 9.654, 15.874], [7.983, 7.206, 16.836], [6.029, 4.521, 22.904], [4.433, 4.597, 19.515], [5.423, 6.555, 16.461], [4.282, 7.002, 24.662], [2.529, 7.051, 22.709], [9.541, 7.053, 22.71], [2.444, 3.977, 19.351], [7.779, 5.636, 23.191], [0.636, 3.199, 20.908], [2.527, 4.523, 22.907], [7.78, 0.385, 23.196], [4.282, 9.444, 24.72], [7.779, 9.446, 24.721], [0.782, 9.449, 24.726], [2.466, 2.251, 20.668], [5.389, 2.436, 17.248], [4.379, 0.594, 21.033], [0.81, 6.16, 20.89], [9.384, 6.657, 13.285], [10.324, 9.446, 13.588], [0.13, 2.64, 13.034], [2.887, 6.048, 15.97], [1.302, 2.962, 10.737], [9.337, 1.072, 15.063], [8.925, 9.434, 11.913], [9.374, 5.972, 11.158], [10.108, 8.542, 19.014], [1.339, 7.502, 13.603], [2.45, 1.074, 19.093], [1.976, 9.82, 17.313], [6.703, 1.879, 16.171], [8.025, 2.451, 12.253], [5.864, 0.276, 14.742], [4.164, 9.795, 19.186], [6.024, 3.336, 18.997], [2.717, -0.064, 15.794], [7.704, 3.216, 20.74], [4.084, 1.564, 16.181], [6.601, 1.869, 13.428], [7.733, 0.743, 21.05]]}, "run_times": ["melt and quench of 2 cells with the learned potential PET-MAD, 64 runs (169 atoms): 2,095 to 5,695 s each on 4 vCPUs (AMD EPYC, Intel Xeon).", "r²SCAN relaxation, 127 runs (169 atoms): 546 to 6,864 s each on 16 vCPUs (AMD EPYC, Intel Xeon).", "HSE06 single point, 4 runs (169 atoms): 672 to 1,962 s each on 16 vCPUs (AMD EPYC, Intel Xeon).", "r²SCAN relaxation, with no result as it passed its time limit: 21,604 s on 16 vCPUs (Intel Xeon)."]}